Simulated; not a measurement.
{"formula": "Mn5Co", "space_group": "Cmmm", "property": "magnetic moments under pressure", "method": {"name": "r²SCAN, from cells of slightly less and more volume with the shape and atoms relaxed, at 0 K", "program": "dft", "known_error": "In our tests of r²SCAN on three strongly magnetic metals, the net moment's fall with pressure was within 12% of the measured one in two of them, but three times too small in YFe₂, and in 29 crystals whose d ln m/d ln V was 1 or more, another meta-GGA found no magnetic order in half, and typically differed by a factor of two in the rest."}, "notes": ["r²SCAN can give V, Cr or Mn moments that are too large, or that the real metal lacks, and may then make it far too soft. In one test, on ten metals in which a third or more of the atoms were of those elements and had at least 1 μB, three bulk moduli were 24 to 43% below the measured ones, and the rest within 18%.", "The remaining notes are on the crystal's structure and ground state.", "r²SCAN puts the magnetic metals Cr, Fe and Co too low in energy beside many of their compounds, so one that has been made can seem unstable, most of all where that element is among its competing phases.", "r²SCAN can give a metal moments that are too large, or that the real one lacks, and can choose the wrong order.", "r²SCAN's large moments on Mn made several metals' volumes over 5% too large in our tests."], "caution": "The crystal's structure or ground state is in some doubt; see the notes after the results.", "structure": {"cell": {"a": 4.245, "b": 9.043, "c": 4.244}, "sites": [["Mn", "2a", 0, 0, 0], ["Mn", "4i", 0, 0.3375, 0], ["Mn", "4j", 0, 0.1666, 0.5], ["Co", "2c", 0.5, 0, 0.5]], "relaxed_in": "r²SCAN", "starting_structure": "a calculated one from the Alexandria database"}, "values": {"log_moment_slope_with_log_volume": 0.68, "hydrostatic_bulk_modulus_GPa": 93.5}, "ground_state": {"method": "r²SCAN", "program": "dft", "energy_above_hull_meV_per_atom": 52, "magnetic_order": "antiferromagnetic"}, "notes_on_the_results": {"notes": ["With 2% less and more volume (steps of 0.02 in ln V), and the shape and atoms relaxed, in the same magnetic order, the pressure changes by +1.95 and −1.79 GPa, which is a bulk modulus of 93.5 GPa. Each 1% of volume changes a by 0.32%, b by 0.37% and c by 0.32%.", "The integral of the spin density's size, which is 3.47 μB per atom, changes by −1.39% when squeezed and by +1.34% when stretched, so d ln m/d ln V is 0.68.", "The remaining notes are on the crystal's structure and ground state.", "The crystal's relaxation moved far from the starting structure."]}, "run_times": {"this_property": ["r²SCAN relaxation in a fixed cell, 8 runs (12 atoms, 512 k-points, spin-polarised): from 16 s (1 step) to 34 s (3 steps) on 16 vCPUs (AMD EPYC), summing to 3.4 min."]}}